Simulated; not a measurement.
{"formula": "Cs3In3(PO4)4", "space_group": "C2/c", "property": "band gap under pressure", "method": {"name": "r²SCAN, from cells of slightly less and more volume with the shape and atoms relaxed, at 0 K", "program": "dft", "known_error": "In our tests of r²SCAN on nine mostly stiff crystals without moments, the gap's dE/d ln V was on average 1.0 eV from the measured one and its dE/dP 7 meV per GPa, though a soft crystal's error per GPa can be many times that."}, "notes": ["The remaining notes are on the crystal's structure and ground state.", "The gap in r²SCAN is typically 20 to 30% too narrow, by our tests."], "values": {"gap_slope_with_pressure_meV_per_GPa": 84.5, "gap_slope_with_log_volume_eV": -4.9, "least_direct_gap_slope_with_log_volume_eV": -5.8, "hydrostatic_bulk_modulus_GPa": 58.0}, "structure": {"cell": {"a": 16.485, "b": 10.112, "c": 9.997, "beta": 91.5}, "sites": [["Cs", "4c", 0.25, 0.25, 0], ["Cs", "8f", 0.1134, 0.0561, 0.6855], ["In", "4e", 0, 0.5842, 0.25], ["In", "8f", 0.1465, 0.3187, 0.3312], ["P", "8f", 0.0108, 0.2855, 0.0613], ["P", "8f", 0.1993, 0.4153, 0.6447], ["O", "8f", 0.0293, 0.4174, 0.3857], ["O", "8f", 0.0379, 0.2927, 0.916], ["O", "8f", 0.0598, 0.185, 0.4263], ["O", "8f", 0.085, 0.2488, 0.1485], ["O", "8f", 0.1164, 0.3633, 0.6841], ["O", "8f", 0.208, 0.419, 0.4915], ["O", "8f", 0.2127, 0.4452, 0.2031], ["O", "8f", 0.2337, 0.1738, 0.2939]], "relaxed_in": "r²SCAN", "starting_structure": "a measured one from the Crystallography Open Database"}, "ground_state": {"method": "r²SCAN", "program": "dft", "energy_above_hull_meV_per_atom": 0, "band_gap_eV": 4.04, "magnetic_order": "none"}, "notes_on_the_results": {"notes": ["With 2% less and more volume (steps of 0.02 in ln V), and the shape and atoms relaxed, the pressure changes by +1.20 and −1.12 GPa, which is a bulk modulus of 58.0 GPa. Each 1% of volume changes a by 0.29%, b by 0.42% and c by 0.29%, and the angles too.", "The r²SCAN gap changes by +94 meV when squeezed and by −102 meV when stretched, so dE/d ln V is −4.90 eV and dE/dP is 84.5 meV per GPa.", "The least direct gap changes by +113 meV when squeezed and by −119 meV when stretched, so its dE/d ln V is −5.80 eV and its dE/dP is 100.1 meV per GPa."]}, "run_times": {"this_property": ["r²SCAN relaxation in a fixed cell, 9 runs (52 atoms, 48 k-points): from 46 s (4 steps) to 98 s (6 steps) on 16 vCPUs (Intel Xeon), summing to 11 min.", "r²SCAN single point with band energies, 3 runs (52 atoms, 18 k-points): from 25 s (bands at 32 k-points) to 43 s (bands at 45 k-points) on 16 vCPUs (Intel Xeon), summing to 1.8 min.", "Together these used 3.3 vCPU-hours."]}}